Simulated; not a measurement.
{"material": "amorphous Nb₀.₆Hf₀.₄O₂.₃ on InGaAs₂", "family": "amorphous insulators on silicon, germanium and other cubic channels", "design": {"channel": "InGaAs2", "host": "Nb", "guest": "Hf", "share": 0.4, "nitrogen": 0}, "what": "one periodic stack of amorphous Nb₀.₆Hf₀.₄O₂.₃ and InGaAs₂(001), with two interfaces", "formula": "Ga24Hf16In24Nb24As40O104", "method": "A stack is periodic, with two abrupt interfaces on InGaAs₂(001), and has no native oxide, interlayer, hydrogen or fixed charge. Both of the channel's faces end in Ga and In. The insulator has just enough extra anions to take the electrons of the faces' cut bonds. The channel is an unstrained, ordered cell of eight atoms, and not a random alloy. The insulator was melted and quenched between the faces by the learned potential PET-MAD, with every mass set to 25 u, under restraints that keep the channel whole, its back bonds free of anions, the anions apart and the film unpolarised. Then r²SCAN relaxed it for up to about eight steps at one k-point, with the channel's inner planes held, and lined up the two sides by the potentials at their atoms. The insulator's edges are medians over 6 cells of the glass alone, which PET-MAD quenched and r²SCAN relaxed. They are from PBE0 with 1/ε∞ of exact exchange, in one snapshot of PET-MAD's zero-point and 300 K vibrations. The channel's edges are HSE06's at r²SCAN's lattice, with the valence edge raised as spin–orbit coupling raises r²SCAN's. The code is our DFT code, but for the channel's lattice and spin–orbit shift and the glass's ε∞, which are VASP's.", "check_against_measurements": {"summary": "This method failed its check, against internal photoemission from one group on 12 channels and photoemission from seven groups on silicon. Between channels, a change in the insulator's conduction edge over the channel's valence edge was 0.68 eV off (root mean square), where 0.5 was allowed and predicting no change gives 0.70. A change of insulator was 0.69 eV off for electrons, against 0.64, and 0.87 for holes, against 0.92. Without silica, both were about twice as far off as predicting no change. Against internal photoemission, the conduction edges of insulators other than silica lay 0.5 eV too low on silicon, on average, and 0.5 eV too high on germanium. Barriers for holes were 0.7 eV too high on average, and Al₂O₃'s and HfO₂'s on silicon 0.9 to 2.3 eV too high. Nine of the alloy channels weren't compared, SiGe among them. The channel's gap, which the barrier for electrons subtracts, is unchecked, as are the density, the permittivity and the bonds.", "properties": {}}, "caveats": ["The potential feels no long-range field, and it sets where the ions near the interface end up, and so the interface's dipole. Melting eight pairs again in r²SCAN moved their mean barriers by up to 0.7 eV, and the standard errors leave that out.", "A stack has a gap if r²SCAN gives it over 0.3 eV at its one k-point. The others are averaged in, and the mean is unsound if they are the majority.", "By our own rule, a cell is partly crystallised if its cations' strongest Bragg peak is over half a perfect crystal's. Glassy ones have 0.15 to 0.4 of it, and some lie between.", "The hybrid's gaps of these glasses can miss those of real films by about 2 eV either way. Silica's is 9.9 eV against a measured 8.9 (Afanas'ev and Stesmans, 2000)."], "this_stack": {"electron_barrier_ev": 1.696, "hole_barrier_ev": 2.994, "r2scan_gap_at_one_k_point_ev": 1.4}, "mean_of_all_stacks": {"electron_barrier_ev": 1.423, "hole_barrier_ev": 3.266, "percent_with_a_gap": 100.0}, "partly_crystallised": false, "strongest_bragg_peak_of_the_cations": 0.195, "mean_atom_of_the_channel_faces": {"bonds_to_insulator_anions": 2.062, "bonds_to_insulator_cations": 0.125, "bonds_along_the_face": 0.0, "share_with_under_four_bonds": 0.062}, "largest_force_left_ev_angstrom": 0.064, "quench_ps": 13.8, "structure_from_learned_potential": {"lattice_angstrom": [[11.782, 0.0, 0.0], [0.0, 11.782, 0.0], [0.0, 0.0, 35.719]], "sites_fractional": [["Ga", 0.0162, 0.0196, 0.4098], ["In", 0.2971, 0.3013, 0.4056], ["Ga", 0.0039, 0.5128, 0.4183], ["In", 0.2139, 0.7078, 0.408], ["Ga", 0.5119, 0.017, 0.4106], ["In", 0.7252, 0.2154, 0.4202], ["Ga", 0.4984, 0.5019, 0.4119], ["In", 0.7111, 0.7183, 0.4048], ["As", 0.1084, 0.3758, 0.375], ["As", 0.3876, 0.1308, 0.3696], ["As", 0.103, 0.8657, 0.3704], ["As", 0.3824, 0.6237, 0.3695], ["As", 0.6201, 0.3664, 0.3752], ["As", 0.8845, 0.1347, 0.3734], ["As", 0.6018, 0.8727, 0.3689], ["As", 0.8814, 0.6186, 0.3723], ["Ga", 0.0009, 0.251, 0.3307], ["In", 0.2447, 0.9955, 0.3315], ["Ga", 0.9921, 0.7467, 0.3291], ["In", 0.2448, 0.4965, 0.3302], ["Ga", 0.5052, 0.2526, 0.3296], ["In", 0.7514, 0.9995, 0.332], ["Ga", 0.4933, 0.7474, 0.3282], ["In", 0.7472, 0.492, 0.331], ["As", 0.1151, 0.125, 0.2886], ["As", 0.385, 0.375, 0.2886], ["As", 0.1151, 0.625, 0.2886], ["As", 0.385, 0.875, 0.2886], ["As", 0.6151, 0.125, 0.2886], ["As", 0.885, 0.375, 0.2886], ["As", 0.6151, 0.625, 0.2886], ["As", 0.885, 0.875, 0.2886], ["Ga", 0.0, 0.0, 0.2474], ["In", 0.25, 0.25, 0.2474], ["Ga", 0.0, 0.5, 0.2474], ["In", 0.25, 0.75, 0.2474], ["Ga", 0.5, 0.0, 0.2474], ["In", 0.75, 0.25, 0.2474], ["Ga", 0.5, 0.5, 0.2474], ["In", 0.75, 0.75, 0.2474], ["As", 0.1151, 0.375, 0.2062], ["As", 0.385, 0.125, 0.2062], ["As", 0.1151, 0.875, 0.2062], ["As", 0.385, 0.625, 0.2062], ["As", 0.6151, 0.375, 0.2062], ["As", 0.885, 0.125, 0.2062], ["As", 0.6151, 0.875, 0.2062], ["As", 0.885, 0.625, 0.2062], ["Ga", 0.0, 0.25, 0.1649], ["In", 0.25, 0.0, 0.1649], ["Ga", 0.0, 0.75, 0.1649], ["In", 0.25, 0.5, 0.1649], ["Ga", 0.5, 0.25, 0.1649], ["In", 0.75, 0.0, 0.1649], ["Ga", 0.5, 0.75, 0.1649], ["In", 0.75, 0.5, 0.1649], ["As", 0.1151, 0.125, 0.1237], ["As", 0.385, 0.375, 0.1237], ["As", 0.1151, 0.625, 0.1237], ["As", 0.385, 0.875, 0.1237], ["As", 0.6151, 0.125, 0.1237], ["As", 0.885, 0.375, 0.1237], ["As", 0.6151, 0.625, 0.1237], ["As", 0.885, 0.875, 0.1237], ["Ga", 0.996, 0.0023, 0.0838], ["In", 0.2461, 0.2568, 0.0816], ["Ga", 0.9999, 0.5106, 0.081], ["In", 0.248, 0.7444, 0.0803], ["Ga", 0.5014, 0.0005, 0.0874], ["In", 0.7542, 0.2475, 0.0817], ["Ga", 0.4966, 0.5048, 0.0845], ["In", 0.7544, 0.7486, 0.0802], ["As", 0.123, 0.3975, 0.0404], ["As", 0.3952, 0.1262, 0.0476], ["As", 0.1075, 0.8821, 0.0403], ["As", 0.3831, 0.6138, 0.0394], ["As", 0.6236, 0.3938, 0.0459], ["As", 0.8878, 0.1187, 0.0403], ["As", 0.6196, 0.8933, 0.0463], ["As", 0.8992, 0.6413, 0.0338], ["Ga", 0.0078, 0.2607, 0.0069], ["In", 0.2741, 0.9857, 0.0085], ["Ga", 0.9816, 0.8132, 0.9891], ["In", 0.2712, 0.4807, 0.9881], ["Ga", 0.5139, 0.2588, 0.0105], ["In", 0.7159, 0.0373, 0.9958], ["Ga", 0.4911, 0.7687, 0.0118], ["In", 0.7762, 0.4896, 0.001], ["O", 0.1147, 0.2876, 0.8624], ["Hf", 0.2222, 0.9452, 0.5496], ["Nb", 0.924, 0.3797, 0.7726], ["Nb", 0.2473, 0.9725, 0.4591], ["O", 0.0782, 0.0867, 0.9177], ["O", 0.2128, 0.0348, 0.5952], ["O", 0.2752, 0.7592, 0.8258], ["Nb", 0.7889, 0.0041, 0.6384], ["Nb", 0.6973, 0.8, 0.9491], ["O", 0.0626, 0.6796, 0.7989], ["O", 0.7881, 0.383, 0.6294], ["O", 0.213, 0.7267, 0.7445], ["O", 0.7152, 0.5408, 0.4977], ["O", 0.4031, 0.0922, 0.8239], ["Nb", 0.5163, 0.299, 0.8875], ["Nb", 0.0662, 0.6464, 0.7453], ["Hf", 0.8201, 0.2791, 0.5885], ["O", 0.7163, 0.8266, 0.8276], ["O", 0.3851, 0.8582, 0.9867], ["Hf", 0.7869, 0.3863, 0.6838], ["O", 0.4864, 0.9808, 0.8833], ["O", 0.1021, 0.4162, 0.6508], ["Nb", 0.4168, 0.247, 0.8087], ["O", 0.0726, 0.4884, 0.7525], ["O", 0.8892, 0.546, 0.6714], ["O", 0.3423, 0.9182, 0.7816], ["O", 0.4148, 0.9839, 0.45], ["O", 0.6549, 0.2466, 0.9051], ["Nb", 0.6364, 0.9294, 0.8568], ["Nb", 0.6005, 0.8767, 0.713], ["O", 0.2914, 0.587, 0.8793], ["Nb", 0.0898, 0.2902, 0.6842], ["O", 0.617, 0.8571, 0.7614], ["Hf", 0.206, 0.3719, 0.7752], ["O", 0.6995, 0.8788, 0.9], ["O", 0.973, 0.0588, 0.7967], ["Hf", 0.0996, 0.9153, 0.8981], ["O", 0.38, 0.8901, 0.5486], ["O", 0.9277, 0.1885, 0.8512], ["O", 0.6391, 0.1982, 0.9833], ["O", 0.7728, 0.1539, 0.6294], ["O", 0.7095, 0.9346, 0.6005], ["O", 0.951, 0.6022, 0.5274], ["O", 0.8384, 0.4643, 0.7381], ["Hf", 0.76, 0.8731, 0.5508], ["O", 0.7984, 0.4584, 0.8768], ["O", 0.1282, 0.7409, 0.8818], ["Nb", 0.6784, 0.5379, 0.8947], ["O", 0.9488, 0.009, 0.4563], ["O", 0.8549, 0.3795, 0.5419], ["O", 0.1272, 0.9235, 0.4953], ["O", 0.7435, 0.2261, 0.4777], ["O", 0.6901, 0.746, 0.6977], ["Nb", 0.9902, 0.7185, 0.5635], ["Hf", 0.9555, 0.3817, 0.8695], ["O", 0.8233, 0.0999, 0.9436], ["O", 0.1358, 0.211, 0.9813], ["O", 0.1193, 0.806, 0.5618], ["O", 0.4118, 0.2169, 0.9149], ["O", 0.0597, 0.8503, 0.9469], ["Hf", 0.6021, 0.7172, 0.807], ["O", 0.4382, 0.756, 0.9207], ["O", 0.6836, 0.7322, 0.5355], ["O", 0.4522, 0.6862, 0.7782], ["Hf", 0.3525, 0.9418, 0.84], ["O", 0.9192, 0.687, 0.7345], ["O", 0.6906, 0.2584, 0.704], ["O", 0.6242, 0.6131, 0.8515], ["O", 0.7434, 0.0696, 0.7628], ["O", 0.1791, 0.0103, 0.8477], ["O", 0.715, 0.4444, 0.948], ["Nb", 0.6348, 0.6963, 0.4864], ["O", 0.8163, 0.2658, 0.7867], ["O", 0.8254, 0.0303, 0.526], ["O", 0.8277, 0.8453, 0.975], ["O", 0.6938, 0.6323, 0.7675], ["O", 0.5106, 0.7915, 0.4866], ["O", 0.9772, 0.2311, 0.5939], ["Hf", 0.0588, 0.0907, 0.606], ["O", 0.0389, 0.6179, 0.604], ["O", 0.8717, 0.7804, 0.5881], ["O", 0.8734, 0.3319, 0.9898], ["O", 0.249, 0.6351, 0.9556], ["Hf", 0.2249, 0.4169, 0.8767], ["O", 0.1028, 0.6415, 0.6889], ["O", 0.9413, 0.9667, 0.8808], ["O", 0.9424, 0.3035, 0.7027], ["O", 0.0683, 0.4977, 0.8804], ["O", 0.7415, 0.7725, 0.4601], ["O", 0.1143, 0.5998, 0.436], ["O", 0.0507, 0.2794, 0.7818], ["Hf", 0.4313, 0.9325, 0.9349], ["O", 0.4448, 0.8216, 0.7103], ["Nb", 0.9704, 0.9739, 0.5068], ["Nb", 0.2898, 0.7087, 0.9135], ["Hf", 0.1015, 0.1509, 0.8258], ["Hf", 0.2803, 0.2263, 0.9536], ["O", 0.9457, 0.9864, 0.6299], ["Nb", 0.9305, 0.1106, 0.9039], ["Nb", 0.859, 0.4884, 0.5053], ["O", 0.2994, 0.0382, 0.5058], ["O", 0.6792, 0.5133, 0.6947], ["Nb", 0.1699, 0.6536, 0.8373], ["O", 0.7351, 0.6663, 0.921], ["O", 0.1628, 0.0655, 0.4267], ["O", 0.5371, 0.4538, 0.9001], ["O", 0.5949, 0.9344, 0.9579], ["O", 0.555, 0.2698, 0.8371], ["O", 0.6322, 0.9574, 0.5247], ["O", 0.9078, 0.2832, 0.9145], ["Nb", 0.8311, 0.1156, 0.8055], ["O", 0.3808, 0.3174, 0.9875], ["O", 0.5914, 0.6082, 0.4359], ["Nb", 0.031, 0.5596, 0.6525], ["O", 0.3232, 0.0547, 0.9559], ["O", 0.9269, 0.4506, 0.817], ["O", 0.2799, 0.8852, 0.9014], ["O", 0.2037, 0.4952, 0.8188], ["O", 0.543, 0.0386, 0.7119], ["O", 0.6079, 0.7128, 0.9809], ["O", 0.5237, 0.1252, 0.5055], ["O", 0.9209, 0.4531, 0.4581], ["Nb", 0.6772, 0.1297, 0.5131], ["Nb", 0.3585, 0.7877, 0.7552], ["O", 0.242, 0.3859, 0.9321], ["O", 0.529, 0.2101, 0.7675], ["O", 0.5049, 0.8459, 0.8323], ["O", 0.3726, 0.3676, 0.7758], ["O", 0.3618, 0.3361, 0.8541], ["O", 0.7282, 0.962, 0.6849], ["O", 0.6378, 0.0708, 0.4314], ["O", 0.0465, 0.0431, 0.5486], ["O", 0.1968, 0.3127, 0.7205], ["Hf", 0.469, 0.9541, 0.5072], ["Nb", 0.6292, 0.1482, 0.7352], ["O", 0.2612, 0.8236, 0.4477], ["Nb", 0.7603, 0.6213, 0.7218], ["O", 0.3937, 0.4111, 0.4342], ["O", 0.2405, 0.22, 0.8016], ["O", 0.9157, 0.8303, 0.5212], ["Hf", 0.762, 0.2781, 0.9479], ["O", 0.7224, 0.0603, 0.8414], ["O", 0.6947, 0.2079, 0.5572], ["O", 0.1107, 0.1611, 0.6576]]}, "structure_after_r2scan": {"lattice_angstrom": [[11.782, 0.0, 0.0], [0.0, 11.782, 0.0], [0.0, 0.0, 35.719]], "sites_fractional": [["Ga", 0.0227, 0.0139, 0.4074], ["In", 0.2962, 0.2949, 0.4058], ["Ga", 0.0042, 0.5037, 0.4171], ["In", 0.2116, 0.6989, 0.4079], ["Ga", 0.5218, 0.0161, 0.4127], ["In", 0.7326, 0.2153, 0.421], ["Ga", 0.4976, 0.4951, 0.4092], ["In", 0.7138, 0.714, 0.4039], ["As", 0.1107, 0.3704, 0.3741], ["As", 0.3934, 0.1279, 0.3705], ["As", 0.1067, 0.8603, 0.3691], ["As", 0.3832, 0.6233, 0.3691], ["As", 0.6226, 0.3607, 0.3745], ["As", 0.888, 0.1337, 0.3732], ["As", 0.6053, 0.872, 0.3696], ["As", 0.8835, 0.6164, 0.3718], ["Ga", 0.0005, 0.2504, 0.3298], ["In", 0.2476, 0.9958, 0.3319], ["Ga", 0.9914, 0.7448, 0.3286], ["In", 0.2456, 0.4961, 0.3301], ["Ga", 0.5053, 0.2518, 0.3294], ["In", 0.7526, 1.0, 0.332], ["Ga", 0.4937, 0.7485, 0.3283], ["In", 0.7467, 0.4915, 0.3309], ["As", 0.1151, 0.125, 0.2886], ["As", 0.385, 0.375, 0.2886], ["As", 0.1151, 0.625, 0.2886], ["As", 0.385, 0.875, 0.2886], ["As", 0.6151, 0.125, 0.2886], ["As", 0.885, 0.375, 0.2886], ["As", 0.6151, 0.625, 0.2886], ["As", 0.885, 0.875, 0.2886], ["Ga", 0.0, 0.0, 0.2474], ["In", 0.25, 0.25, 0.2474], ["Ga", 0.0, 0.5, 0.2474], ["In", 0.25, 0.75, 0.2474], ["Ga", 0.5, 0.0, 0.2474], ["In", 0.75, 0.25, 0.2474], ["Ga", 0.5, 0.5, 0.2474], ["In", 0.75, 0.75, 0.2474], ["As", 0.1151, 0.375, 0.2062], ["As", 0.385, 0.125, 0.2062], ["As", 0.1151, 0.875, 0.2062], ["As", 0.385, 0.625, 0.2062], ["As", 0.6151, 0.375, 0.2062], ["As", 0.885, 0.125, 0.2062], ["As", 0.6151, 0.875, 0.2062], ["As", 0.885, 0.625, 0.2062], ["Ga", 0.0, 0.25, 0.1649], ["In", 0.25, 0.0, 0.1649], ["Ga", 0.0, 0.75, 0.1649], ["In", 0.25, 0.5, 0.1649], ["Ga", 0.5, 0.25, 0.1649], ["In", 0.75, 0.0, 0.1649], ["Ga", 0.5, 0.75, 0.1649], ["In", 0.75, 0.5, 0.1649], ["As", 0.1151, 0.125, 0.1237], ["As", 0.385, 0.375, 0.1237], ["As", 0.1151, 0.625, 0.1237], ["As", 0.385, 0.875, 0.1237], ["As", 0.6151, 0.125, 0.1237], ["As", 0.885, 0.375, 0.1237], ["As", 0.6151, 0.625, 0.1237], ["As", 0.885, 0.875, 0.1237], ["Ga", 0.9971, 0.0008, 0.0826], ["In", 0.2488, 0.2522, 0.0816], ["Ga", 0.0019, 0.5057, 0.0815], ["In", 0.2426, 0.7505, 0.0808], ["Ga", 0.4995, 0.0023, 0.0855], ["In", 0.7555, 0.2447, 0.0813], ["Ga", 0.5014, 0.5008, 0.0848], ["In", 0.75, 0.7504, 0.0805], ["As", 0.1207, 0.3881, 0.0406], ["As", 0.3906, 0.1222, 0.0435], ["As", 0.0998, 0.8763, 0.0379], ["As", 0.3859, 0.619, 0.0439], ["As", 0.6232, 0.3867, 0.044], ["As", 0.886, 0.1148, 0.039], ["As", 0.6173, 0.893, 0.0442], ["As", 0.8869, 0.6289, 0.0346], ["Ga", 0.0125, 0.2488, 0.0043], ["In", 0.2623, 0.983, 0.004], ["Ga", 0.9549, 0.7876, 0.993], ["In", 0.2846, 0.4778, 0.9985], ["Ga", 0.5161, 0.253, 0.0069], ["In", 0.7214, 0.0242, 0.9931], ["Ga", 0.4863, 0.7684, 0.0109], ["In", 0.7768, 0.472, 0.9976], ["O", 0.1098, 0.2598, 0.8543], ["Hf", 0.2223, 0.9136, 0.5466], ["Nb", 0.9232, 0.3358, 0.7661], ["Nb", 0.2513, 0.9634, 0.4573], ["O", 0.0658, 0.0436, 0.9171], ["O", 0.2127, 0.9936, 0.5941], ["O", 0.2649, 0.7326, 0.826], ["Nb", 0.7892, 0.9753, 0.6343], ["Nb", 0.6796, 0.7852, 0.9474], ["O", 0.0617, 0.6444, 0.7947], ["O", 0.8069, 0.3524, 0.6271], ["O", 0.2162, 0.6748, 0.7389], ["O", 0.709, 0.5191, 0.495], ["O", 0.4122, 0.0549, 0.8109], ["Nb", 0.5233, 0.2775, 0.883], ["Nb", 0.0625, 0.6081, 0.7416], ["Hf", 0.8288, 0.2499, 0.5846], ["O", 0.7102, 0.8059, 0.8219], ["O", 0.3752, 0.848, 0.9855], ["Hf", 0.7848, 0.3464, 0.6809], ["O", 0.4574, 0.9439, 0.8767], ["O", 0.088, 0.386, 0.6467], ["Nb", 0.4224, 0.2143, 0.8029], ["O", 0.0675, 0.4508, 0.7475], ["O", 0.8777, 0.5214, 0.67], ["O", 0.3356, 0.8726, 0.7717], ["O", 0.42, 0.9801, 0.4502], ["O", 0.666, 0.2325, 0.8994], ["Nb", 0.6216, 0.9019, 0.8512], ["Nb", 0.5952, 0.8375, 0.7054], ["O", 0.2832, 0.5554, 0.8759], ["Nb", 0.0885, 0.2608, 0.6801], ["O", 0.6102, 0.8162, 0.7538], ["Hf", 0.2098, 0.338, 0.7697], ["O", 0.6743, 0.849, 0.8952], ["O", 0.9721, 0.0197, 0.7927], ["Hf", 0.0736, 0.8654, 0.9021], ["O", 0.3817, 0.8641, 0.5464], ["O", 0.9273, 0.1474, 0.8473], ["O", 0.6418, 0.1885, 0.9805], ["O", 0.778, 0.1255, 0.6264], ["O", 0.712, 0.9128, 0.5947], ["O", 0.9405, 0.575, 0.5224], ["O", 0.8321, 0.4248, 0.7347], ["Hf", 0.7618, 0.8521, 0.5446], ["O", 0.8103, 0.4465, 0.8754], ["O", 0.1149, 0.7053, 0.8797], ["Nb", 0.6837, 0.5204, 0.8914], ["O", 0.9503, 0.9938, 0.4524], ["O", 0.8547, 0.3564, 0.5402], ["O", 0.1292, 0.9053, 0.4904], ["O", 0.7457, 0.2312, 0.4784], ["O", 0.6913, 0.7101, 0.6912], ["Nb", 0.9875, 0.6908, 0.5573], ["Hf", 0.9569, 0.3545, 0.8648], ["O", 0.817, 0.0785, 0.9415], ["O", 0.1433, 0.1923, 0.9817], ["O", 0.1221, 0.7691, 0.5548], ["O", 0.4305, 0.2055, 0.9165], ["O", 0.0245, 0.8026, 0.9481], ["Hf", 0.603, 0.6882, 0.8013], ["O", 0.4249, 0.7287, 0.9174], ["O", 0.6792, 0.7125, 0.5333], ["O", 0.4497, 0.6481, 0.774], ["Hf", 0.3451, 0.9121, 0.8284], ["O", 0.9157, 0.648, 0.7315], ["O", 0.6936, 0.2127, 0.698], ["O", 0.6336, 0.5918, 0.8471], ["O", 0.7388, 0.0252, 0.7598], ["O", 0.1882, 0.9858, 0.8398], ["O", 0.7143, 0.4258, 0.9449], ["Nb", 0.6308, 0.6786, 0.4839], ["O", 0.82, 0.2191, 0.7808], ["O", 0.8296, 0.0121, 0.5203], ["O", 0.8053, 0.8389, 0.9755], ["O", 0.6938, 0.6022, 0.762], ["O", 0.5087, 0.7758, 0.484], ["O", 0.983, 0.1955, 0.5886], ["Hf", 0.0601, 0.0544, 0.6034], ["O", 0.0245, 0.5923, 0.6001], ["O", 0.8744, 0.7611, 0.582], ["O", 0.8818, 0.3223, 0.9844], ["O", 0.25, 0.5959, 0.9549], ["Hf", 0.2274, 0.3835, 0.8683], ["O", 0.0909, 0.6094, 0.6837], ["O", 0.9243, 0.9296, 0.8804], ["O", 0.9426, 0.2696, 0.7015], ["O", 0.0703, 0.4732, 0.8707], ["O", 0.7409, 0.7589, 0.4601], ["O", 0.1098, 0.5942, 0.4364], ["O", 0.0551, 0.2402, 0.7746], ["Hf", 0.41, 0.9087, 0.9307], ["O", 0.444, 0.7742, 0.7015], ["Nb", 0.9718, 0.9512, 0.5022], ["Nb", 0.2798, 0.6749, 0.9126], ["Hf", 0.1, 0.1192, 0.8199], ["Hf", 0.2866, 0.2178, 0.9522], ["O", 0.9459, 0.9529, 0.628], ["Nb", 0.9236, 0.078, 0.9007], ["Nb", 0.8496, 0.4588, 0.5011], ["O", 0.2987, 0.0186, 0.506], ["O", 0.6734, 0.4717, 0.6915], ["Nb", 0.1633, 0.62, 0.835], ["O", 0.7235, 0.6482, 0.9206], ["O", 0.1664, 0.0612, 0.4264], ["O", 0.5433, 0.4336, 0.8937], ["O", 0.5764, 0.9131, 0.9531], ["O", 0.5572, 0.2326, 0.8326], ["O", 0.6367, 0.9399, 0.5183], ["O", 0.9102, 0.2533, 0.9096], ["Nb", 0.8287, 0.0723, 0.8019], ["O", 0.3817, 0.3234, 0.9849], ["O", 0.5939, 0.5989, 0.4329], ["Nb", 0.0167, 0.5302, 0.6478], ["O", 0.3171, 0.0426, 0.9507], ["O", 0.9229, 0.4035, 0.8112], ["O", 0.2469, 0.8462, 0.9131], ["O", 0.2075, 0.4648, 0.8118], ["O", 0.5353, 0.9978, 0.7086], ["O", 0.5936, 0.6979, 0.9797], ["O", 0.5236, 0.1109, 0.5074], ["O", 0.9166, 0.4332, 0.4538], ["Nb", 0.6783, 0.1135, 0.5083], ["Nb", 0.3595, 0.7413, 0.7465], ["O", 0.2293, 0.339, 0.9208], ["O", 0.5379, 0.1798, 0.7612], ["O", 0.5, 0.8154, 0.8244], ["O", 0.3771, 0.3341, 0.7702], ["O", 0.3675, 0.3001, 0.8498], ["O", 0.7208, 0.9325, 0.68], ["O", 0.6428, 0.0725, 0.4373], ["O", 0.0467, 0.0054, 0.5471], ["O", 0.2008, 0.2852, 0.7145], ["Hf", 0.4695, 0.9372, 0.5062], ["Nb", 0.6301, 0.1046, 0.7298], ["O", 0.2737, 0.8169, 0.4445], ["Nb", 0.7573, 0.5841, 0.7157], ["O", 0.3915, 0.4094, 0.4326], ["O", 0.245, 0.1908, 0.7977], ["O", 0.9164, 0.8067, 0.5151], ["Hf", 0.7659, 0.2609, 0.9441], ["O", 0.7157, 0.0313, 0.8389], ["O", 0.702, 0.1783, 0.5543], ["O", 0.1097, 0.1312, 0.6543]]}, "definitions": "The barrier for holes is the channel's valence edge less the insulator's, and that for electrons is the insulator's conduction edge less the channel's. By our own rule, the glass's valence edge passes over one filled level for every 20 anions, which in oxides usually puts it 0.2 to 0.7 eV under the highest, and with nitrogen can put it further. Its conduction edge passes over up to as many empty levels that are spread over fewer than ten atoms.", "run_times": ["r²SCAN and HSE06 on the channel's crystal in our DFT code (8 atoms): 279 s on 16 vCPUs (AMD EPYC).", "melt, quench and vibrations of the glass with PET-MAD, 6 runs (99 atoms): 2,102 to 2,988 s each on 4 vCPUs (AMD EPYC).", "r²SCAN relaxation of the glass in our DFT code, 6 runs (99 atoms): 211 to 707 s each on 16 vCPUs (AMD EPYC, Intel Xeon).", "levels of the glass in our DFT code, once with HSE06 and twice with dielectric-dependent PBE0, 6 runs (99 atoms): 361 to 695 s each on 16 vCPUs (AMD EPYC, Intel Xeon).", "melt and quench of the insulator on the channel with PET-MAD, 10 runs (232 atoms): 869 to 1,632 s each on 16 vCPUs (AMD EPYC).", "r²SCAN relaxation of the stack in our DFT code, 10 runs (232 atoms): 339 to 952 s each on 16 vCPUs (AMD EPYC, Intel Xeon)."]}